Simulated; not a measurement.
{"formula": "CuMgInTe3", "space_group": "Cm", "property": "point defect", "of": {"defect": "F on Te's site", "site": ["Te", "2a", 0.8448, 0, 0.5957]}, "method": {"name": "r²SCAN+rVV10 supercell at one k-point, searched from several starting structures in PBEsol, corrected for its size, and set against HSE06's band edges", "program": "VASP 6.6.1, with our DFT code for the band edges and the permittivity, and pydefect 0.10.1 for the correction"}, "notes": ["Charges from +1 to −1 were calculated, in a supercell of 48 atoms whose images lie 10.9 Å apart. There, at one mean-value k-point, away from Γ, VASP relaxed 13 defect structures with PBEsol, and then, with r²SCAN+rVV10, the best at each charge that the defect held. A relaxation stops, often at its first step in the second functional, once it is predicted to gain under 4 meV more in the first or 8 meV in the second, and that gain is counted. One that runs out of steps may have up to 50 meV left. The size correction (after Kumagai and Oba) uses a static permittivity of 10.5 to 11.0 by axis. Of three sites it is on the one that is lowest at a charge of +1, by 0.50 and 0.73 eV in PBEsol. Its other charges were started only there, and on another site its levels may differ.", "F₂ is taken as no richer than at 1000 K and 1 bar, and all else is at 0 K.", "The remaining notes are on the crystal's structure and ground state.", "r²SCAN+rVV10 puts Cu's and Ag's filled d levels too high, so such a compound's gap is typically 0.6 to 1.1 eV too narrow, and can close.", "With spin–orbit coupling a gap in r²SCAN+rVV10 is usually too narrow, so it needn't be nearer the real one than the gap without."], "caution": "Some of these results are doubtful; see the notes after them.", "values": {"host_band_gap_eV": 1.42, "stable_charges": [1, 0, -1], "transition_levels": [{"charges": "+1/0", "above_valence_band_eV": 0.57, "below_conduction_band_eV": 0.85}, {"charges": "0/-1", "above_valence_band_eV": 0.72, "below_conduction_band_eV": 0.7}], "formation_energy_with_fermi_level_at_valence_band_top_eV": {"+1": 1.41, "0": 1.98, "-1": 2.7}, "formation_energy_with_fermi_level_in_mid_gap_eV": 1.98, "growth_for_these_energies": {"favours_the_defect": "most", "chemical_potentials_from_elements_at_0_K_eV": {"F": -5.01, "Te": -0.45}, "in_equilibrium_with": ["the phases into which the crystal would decompose, in its place", "elemental Cu", "solid MgTe from the Materials Project", "solid CuInTe₂ from the Materials Project", "solid MgF₂ from the Materials Project", "solid InTe (structure by analogy)"]}, "unpaired_electrons": {"+1": 0, "0": 1, "-1": 0}}, "structure": {"cell": {"a": 14.748, "b": 4.443, "c": 6.277, "beta": 115.18}, "sites": [["Cu", "2a", 0, 0, 0], ["Mg", "2a", 0.3384, 0, 0.3245], ["In", "2a", 0.6631, 0, 0.6373], ["Te", "2a", 0.1572, 0, 0.9131], ["Te", "2a", 0.4985, 0, 0.2042], ["Te", "2a", 0.8448, 0, 0.5957]], "relaxed_in": "r²SCAN+rVV10", "starting_structure": "a calculated one, made by putting other elements into a structure from the Materials Project or the Crystallography Open Database and relaxing it with the learned potential PET-OMat"}, "ground_state": {"method": "r²SCAN+rVV10", "program": "our DFT code", "energy_above_hull_meV_per_atom": 27, "magnetic_order": "none"}, "notes_on_the_results": {"notes": ["Aligned by the mean electrostatic potential, HSE06's valence-band top lies 0.45 eV below r²SCAN+rVV10's, and its conduction-band bottom 0.11 eV above r²SCAN+rVV10's, whose gap is 0.86 eV with the supercell's settings. These values leave out spin–orbit coupling, which narrows the ground state's gap by 0.12 eV. Unless it is said below, a deep level stays put while those edges move, so its depth changes by that edge's shift.", "At a charge of +1, it has 2 Mg at 1.91 Å, where Te had 1 Cu at 2.60 Å, 2 Mg at 2.78 Å and 1 In at 2.80 Å (of which 1 Cu is now 4.11 Å away and 1 In is now 3.95 Å away), and lies 1.1 Å off the site. At a charge of 0, with one unpaired electron and 48% of the atoms' spin on one In and one Te, it has 2 Mg at 1.91 Å, where Te had 1 Cu at 2.60 Å, 2 Mg at 2.78 Å and 1 In at 2.80 Å (of which 1 Cu is now 4.09 Å away and 1 In is now 3.21 Å away), and lies 1.2 Å off the site. At a charge of −1, it has 2 Mg at 1.89 Å, where Te had 1 Cu at 2.60 Å, 2 Mg at 2.78 Å and 1 In at 2.80 Å (of which 1 Cu is now 4.03 Å away and 1 In is now 3.13 Å away), and lies 1.4 Å off the site, and one In atom has moved 0.7 Å towards the defect's site.", "These energies put the crystal 27 meV per atom above its competing phases of other formulas, which is within the functional's error, so it is taken as level with them, which narrows the chemical potentials' range or fixes them.", "At a charge of −1 the defect can capture a hole from the valence-band top, which frees 0.72 eV. Its luminescence isn't settled, since with the atoms held the charge of 0 didn't stay on the defect, so these numbers are only for information. The atoms then move, by 6.0 amu^½ Å in mass-weighted distance, and give 0.31 eV to phonons, so the emission peaks at 0.41 eV. Of that relaxation, 0.03 eV is the correction for the cell's size, mostly for the ions' polarisation beyond it. The motion and its forces are only those within the cell. By the forces that set off that motion, the phonons' mean energy is 13 meV, and so the Huang–Rhys factor is 24. That makes the band 0.15 eV wide at half its height in the cold, and 0.30 eV at 300 K. The two states' parabolas cross 0.13 eV up, which is the classical barrier to capture without light. Any error in HSE06's gap passes into these energies.", "The charge 0 is stable by only 0.08 eV, which is within this method's error, so it may not be stable at all. Only the nearest neighbours are listed, so longer bonds may be left out."], "on_the_method": {"known_error": "Twenty donors' levels were 0.15 eV from measured ones on average, but the seven deeper than 0.1 eV were 0.4 off and the worst 1.4; formation energies were 0.5 eV off for Schottky and Frenkel pairs, nearly all in halides, and a like calculation of neutral oxygen vacancies was 0.8 eV off."}}, "run_times": {"this_property": ["Our DFT code, r²SCAN single point, 2 runs (6 atoms): 12 s (48 k-points) and 22 s (192 k-points) on 4 vCPUs (AMD EPYC).", "Our DFT code, r²SCAN single point with band energies, 2 runs (6 atoms, 135 k-points): 18 s (bands at 22 k-points) and 35 s (bands at 164 k-points) on 4 vCPUs (AMD EPYC).", "Our DFT code, HSE06 single point with band energies (6 atoms, 72 k-points, bands at 3 k-points): 80 s on 16 vCPUs (AMD EPYC).", "Our DFT code, r²SCAN single point with band energies (6 atoms, 135 k-points, bands at 4 k-points): 12 s on 4 vCPUs (Intel Xeon 6975P-C).", "Our DFT code, r²SCAN DFPT Γ-point phonons, permittivity and Born charges with their ground state (6 atoms, 135 k-points, further k-points of its own for the field's response): 4.6 min on 4 vCPUs (Intel Xeon 6975P-C).", "pydefect, finite-size charge corrections, 16 runs: 1 to 3 s each on 4 vCPUs, summing to 30 s.", "Its runs, timed or not, include those on the perfect crystal, and any on an element, but not those behind its hull of competing phases."]}}